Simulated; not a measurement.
{"formula": "Ba5Zn5In", "space_group": "P-6m2", "property": "Bader charges", "method": {"name": "r²SCAN, with Bader's analysis of the density", "program": "our DFT code", "known_error": "In our tests on over 100 crystals, our DFT code's and VASP's mean charges of an element differed by 0.01 e in the median, and by about 0.3 e at most, in perchlorates, where our DFT code's match a calculation with all the electrons."}, "notes": ["Sites are numbered by element in the order of the structure's list, and are given only where an element's atoms differ by 0.05 e or more.", "A Bader charge is not an oxidation state: in a salt it's usually smaller, and in an alloy it also counts how the atoms share the space.", "Our own script averages the atoms' charges, and gives any maximum of the density on a bond between two like atoms of a non-metal or metalloid to those atoms.", "Electrons between the atoms, as in an electride, count as an atom's unless the density has a maximum there."], "structure": {"cell": {"a": 6.064, "c": 11.057}, "sites": [["Ba", "1a", 0, 0, 0], ["Ba", "2h", "1/3", "2/3", 0.3327], ["Ba", "2i", "2/3", "1/3", 0.1939], ["Zn", "2g", 0, 0, 0.3555], ["Zn", "3k", 0.8071, 0.1929, 0.5], ["In", "1c", "1/3", "2/3", 0]], "relaxed_in": "r²SCAN", "starting_structure": "a calculated one, made by putting other elements into a structure from the Materials Project or the Crystallography Open Database and relaxing it with the learned potential PET-OMat"}, "values": {"mean_charges_e": {"Ba": 1.03, "Zn": -0.61, "In": -2.1}, "charges_of_unlike_sites_e": {"Zn1": -0.74, "Zn2": -0.53}, "mean_basin_volumes_Å3": {"Ba": 32.5, "Zn": 26.0, "In": 59.5}}, "ground_state": {"method": "r²SCAN", "program": "our DFT code", "energy_above_hull_meV_per_atom": 4, "magnetic_order": "none"}, "run_times": {"this_property": ["Our DFT code, r²SCAN single point with Bader charges (11 atoms, 320 k-points): 43 s on 4 vCPUs (AMD EPYC)."]}}